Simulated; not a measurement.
{"series": "Core levels after adsorption of TaF5 on the close-packed faces of bare metals", "what_changes": "the metal", "about": "These values are gathered from the members' own records, and the series may have further members that aren't given here. A pair of members is compared in the methods that have both. The methods disagree on it if two put it in opposite orders, each by more than any stated margin, and it's otherwise too close to tell if one is within that margin. Signs are counted likewise. A percentage is null where the mean size is within the margin. Agreement between methods doesn't show that they're right.", "quantities": [{"quantity": "Ta 4f7/2 binding energy from the Fermi level, in eV", "methods_and_checks": ["Plane-wave PAW DFT in VASP 6.6.1, as the difference of total energies with and without a core hole, corrected on a surface for the hole's periodic images. Each functional takes the same structure, which r²SCAN+rVV10 in our DFT code relaxed, mostly from a learned potential's proposal. Each element's binding energies are tied to one measured line, so the functionals' agreement on their size shows little, and it's their changes between members that test them. The runs have a frozen core, and on our test molecules r²SCAN's 2p shifts of Al, Si, P and S were on average 6 to 7% larger than all-electron PySCF's, by up to 0.6 eV, and some metals' were off by as large a share or more. A small shift whose initial- and final-state parts nearly cancel can be off by a larger one. A member with unlike atoms of an element gives the sort that its note names. Unless the quantity names an element, that atom can be of another element from one member to the next, as the one that binds comes first. Outside metals each face has its own zero, its vacuum level, so a change of binding energy between faces includes that of their potentials, and spectra wouldn't show it as it stands. Members can differ in their site and coverage, and their own records have the known errors."], "members": [{"member": "bare Cu(111)", "note": "4f7/2 of Ta in TaF5, bonded to 5 F, and to Cu of the surface; its sort is unchecked against measurements", "r²SCAN": 26.85, "RPBE": 26.45, "PBEsol": 26.33}, {"member": "bare Mo(110)", "note": "4f7/2 of Ta in TaF5, bonded to 5 F, and to Mo of the surface; its own record has a doubt; its sort is unchecked against measurements", "r²SCAN": 24.85, "RPBE": 24.65, "PBEsol": 24.58}, {"member": "bare Ru(0001)", "note": "4f7/2 of Ta in TaF5, bonded to 5 F, and to Ru of the surface; its sort is unchecked against measurements", "r²SCAN": 25.76, "RPBE": 25.47, "PBEsol": 25.37}, {"member": "bare Rh(111)", "note": "4f7/2 of Ta in TaF5, bonded to 5 F, and to Rh of the surface; its sort is unchecked against measurements", "r²SCAN": 26.09, "RPBE": 25.74, "PBEsol": 25.6}, {"member": "bare Ir(111)", "note": "4f7/2 of Ta in TaF5, bonded to 5 F, and to Ir of the surface; its sort is unchecked against measurements", "r²SCAN": 26.13, "RPBE": 25.78, "PBEsol": 25.66}], "agreement": {"margin": 0.1, "all methods": {"on_each_member's_sign": {"agree": 5, "disagree": 0}, "on_each_pair's_order": {"agree": 9, "disagree": 0, "too_close_to_tell": 1}}, "RPBE against r²SCAN": {"on_each_member's_sign": {"agree": 5, "disagree": 0}, "on_each_pair's_order": {"agree": 9, "disagree": 0, "too_close_to_tell": 1}, "mean_difference": -0.318, "mean_absolute_difference_as_percent_of_the_mean_size": 1.2, "mean_absolute_difference_in_changes_between_members_as_percent_of_their_mean_size": 10.5}, "PBEsol against r²SCAN": {"on_each_member's_sign": {"agree": 5, "disagree": 0}, "on_each_pair's_order": {"agree": 9, "disagree": 0, "too_close_to_tell": 1}, "mean_difference": -0.428, "mean_absolute_difference_as_percent_of_the_mean_size": 1.7, "mean_absolute_difference_in_changes_between_members_as_percent_of_their_mean_size": 13.7}}}, {"quantity": "shift from free TaF5's Ta bonded to 5 F, in eV", "methods_and_checks": ["Plane-wave PAW DFT in VASP 6.6.1, as the difference of total energies with and without a core hole, corrected on a surface for the hole's periodic images. Each functional takes the same structure, which r²SCAN+rVV10 in our DFT code relaxed, mostly from a learned potential's proposal. Each element's binding energies are tied to one measured line, so the functionals' agreement on their size shows little, and it's their changes between members that test them. The runs have a frozen core, and on our test molecules r²SCAN's 2p shifts of Al, Si, P and S were on average 6 to 7% larger than all-electron PySCF's, by up to 0.6 eV, and some metals' were off by as large a share or more. A small shift whose initial- and final-state parts nearly cancel can be off by a larger one. A member with unlike atoms of an element gives the sort that its note names. Unless the quantity names an element, that atom can be of another element from one member to the next, as the one that binds comes first. Outside metals each face has its own zero, its vacuum level, so a change of binding energy between faces includes that of their potentials, and spectra wouldn't show it as it stands. Members can differ in their site and coverage, and their own records have the known errors."], "members": [{"member": "bare Cu(111)", "note": "4f7/2 of Ta in TaF5, bonded to 5 F, and to Cu of the surface; counted from free TaF5's Ta bonded to 5 F; its sort is unchecked against measurements", "r²SCAN": -4.28, "RPBE": -4.27, "PBEsol": -4.08}, {"member": "bare Mo(110)", "note": "4f7/2 of Ta in TaF5, bonded to 5 F, and to Mo of the surface; counted from free TaF5's Ta bonded to 5 F; its own record has a doubt; its sort is unchecked against measurements", "r²SCAN": -6.5, "RPBE": -6.24, "PBEsol": -6.01}, {"member": "bare Ru(0001)", "note": "4f7/2 of Ta in TaF5, bonded to 5 F, and to Ru of the surface; counted from free TaF5's Ta bonded to 5 F; its sort is unchecked against measurements", "r²SCAN": -5.17, "RPBE": -4.99, "PBEsol": -4.79}, {"member": "bare Rh(111)", "note": "4f7/2 of Ta in TaF5, bonded to 5 F, and to Rh of the surface; counted from free TaF5's Ta bonded to 5 F; its sort is unchecked against measurements", "r²SCAN": -4.75, "RPBE": -4.63, "PBEsol": -4.44}, {"member": "bare Ir(111)", "note": "4f7/2 of Ta in TaF5, bonded to 5 F, and to Ir of the surface; counted from free TaF5's Ta bonded to 5 F; its sort is unchecked against measurements", "r²SCAN": -4.29, "RPBE": -4.2, "PBEsol": -4.03}], "agreement": {"margin": 0.1, "all methods": {"on_each_member's_sign": {"agree": 5, "disagree": 0}, "on_each_pair's_order": {"agree": 9, "disagree": 0, "too_close_to_tell": 1}}, "RPBE against r²SCAN": {"on_each_member's_sign": {"agree": 5, "disagree": 0}, "on_each_pair's_order": {"agree": 9, "disagree": 0, "too_close_to_tell": 1}, "mean_difference": 0.132, "mean_absolute_difference_as_percent_of_the_mean_size": 2.6, "mean_absolute_difference_in_changes_between_members_as_percent_of_their_mean_size": 11.1}, "PBEsol against r²SCAN": {"on_each_member's_sign": {"agree": 5, "disagree": 0}, "on_each_pair's_order": {"agree": 9, "disagree": 0, "too_close_to_tell": 1}, "mean_difference": 0.328, "mean_absolute_difference_as_percent_of_the_mean_size": 6.6, "mean_absolute_difference_in_changes_between_members_as_percent_of_their_mean_size": 13.2}}}, {"quantity": "F 1s binding energy from the Fermi level, in eV", "methods_and_checks": ["Plane-wave PAW DFT in VASP 6.6.1, as the difference of total energies with and without a core hole, corrected on a surface for the hole's periodic images. Each functional takes the same structure, which r²SCAN+rVV10 in our DFT code relaxed, mostly from a learned potential's proposal. Each element's binding energies are tied to one measured line, so the functionals' agreement on their size shows little, and it's their changes between members that test them. The runs have a frozen core, and on our test molecules r²SCAN's 2p shifts of Al, Si, P and S were on average 6 to 7% larger than all-electron PySCF's, by up to 0.6 eV, and some metals' were off by as large a share or more. A small shift whose initial- and final-state parts nearly cancel can be off by a larger one. A member with unlike atoms of an element gives the sort that its note names. Unless the quantity names an element, that atom can be of another element from one member to the next, as the one that binds comes first. Outside metals each face has its own zero, its vacuum level, so a change of binding energy between faces includes that of their potentials, and spectra wouldn't show it as it stands. Members can differ in their site and coverage, and their own records have the known errors."], "members": [{"member": "bare Cu(111)", "note": "1s of F in TaF5, bonded to Ta; the mean of 4 at 684.82 and 1 at 685.66 in r²SCAN; its own record has a doubt; its sort is unchecked against measurements", "r²SCAN": 684.99, "RPBE": 684.94, "PBEsol": 684.94}, {"member": "bare Mo(110)", "note": "1s of F in TaF5, bonded to Ta, and to 2 Mo of the surface; its own record has a doubt; its sort is unchecked against measurements", "r²SCAN": 684.45, "RPBE": 684.39, "PBEsol": 684.52}, {"member": "bare Ru(0001)", "note": "1s of F in TaF5, bonded to Ta, and to Ru of the surface; its sort is unchecked against measurements", "r²SCAN": 684.44, "RPBE": 684.37, "PBEsol": 684.45}, {"member": "bare Rh(111)", "note": "1s of F in TaF5, bonded to Ta, and to Rh of the surface; its sort is unchecked against measurements", "r²SCAN": 684.09, "RPBE": 684.01, "PBEsol": 684.06}, {"member": "bare Ir(111)", "note": "1s of F in TaF5, bonded to Ta, and to Ir of the surface; its sort is unchecked against measurements", "r²SCAN": 683.98, "RPBE": 683.93, "PBEsol": 684.02}], "agreement": {"margin": 0.1, "all methods": {"on_each_member's_sign": {"agree": 5, "disagree": 0}, "on_each_pair's_order": {"agree": 8, "disagree": 0, "too_close_to_tell": 2}}, "RPBE against r²SCAN": {"on_each_member's_sign": {"agree": 5, "disagree": 0}, "on_each_pair's_order": {"agree": 8, "disagree": 0, "too_close_to_tell": 2}, "mean_difference": -0.062, "mean_absolute_difference_as_percent_of_the_mean_size": 0.0, "mean_absolute_difference_in_changes_between_members_as_percent_of_their_mean_size": 3.4}, "PBEsol against r²SCAN": {"on_each_member's_sign": {"agree": 5, "disagree": 0}, "on_each_pair's_order": {"agree": 8, "disagree": 0, "too_close_to_tell": 2}, "mean_difference": 0.008, "mean_absolute_difference_as_percent_of_the_mean_size": 0.0, "mean_absolute_difference_in_changes_between_members_as_percent_of_their_mean_size": 13.0}}}, {"quantity": "shift from free TaF5's F bonded to Ta, in eV", "methods_and_checks": ["Plane-wave PAW DFT in VASP 6.6.1, as the difference of total energies with and without a core hole, corrected on a surface for the hole's periodic images. Each functional takes the same structure, which r²SCAN+rVV10 in our DFT code relaxed, mostly from a learned potential's proposal. Each element's binding energies are tied to one measured line, so the functionals' agreement on their size shows little, and it's their changes between members that test them. The runs have a frozen core, and on our test molecules r²SCAN's 2p shifts of Al, Si, P and S were on average 6 to 7% larger than all-electron PySCF's, by up to 0.6 eV, and some metals' were off by as large a share or more. A small shift whose initial- and final-state parts nearly cancel can be off by a larger one. A member with unlike atoms of an element gives the sort that its note names. Unless the quantity names an element, that atom can be of another element from one member to the next, as the one that binds comes first. Outside metals each face has its own zero, its vacuum level, so a change of binding energy between faces includes that of their potentials, and spectra wouldn't show it as it stands. Members can differ in their site and coverage, and their own records have the known errors."], "members": [{"member": "bare Cu(111)", "note": "1s of F in TaF5, bonded to Ta; the mean of 4 at -3.43 and 1 at -2.58 in r²SCAN; counted from free TaF5's F bonded to Ta (the mean of 5 such atoms, at 693.10 eV in r²SCAN, which lie from 692.56 to 693.46); its own record has a doubt; its sort is unchecked against measurements", "r²SCAN": -3.26, "RPBE": -3.33, "PBEsol": -3.22}, {"member": "bare Mo(110)", "note": "1s of F in TaF5, bonded to Ta, and to 2 Mo of the surface; counted from free TaF5's F bonded to Ta (the mean of 5 such atoms, at 693.10 eV in r²SCAN, which lie from 692.56 to 693.46); its own record has a doubt; its sort is unchecked against measurements", "r²SCAN": -4.02, "RPBE": -4.04, "PBEsol": -3.82}, {"member": "bare Ru(0001)", "note": "1s of F in TaF5, bonded to Ta, and to Ru of the surface; counted from free TaF5's F bonded to Ta (the mean of 5 such atoms, at 693.10 eV in r²SCAN, which lie from 692.56 to 693.46); its sort is unchecked against measurements", "r²SCAN": -3.62, "RPBE": -3.65, "PBEsol": -3.46}, {"member": "bare Rh(111)", "note": "1s of F in TaF5, bonded to Ta, and to Rh of the surface; counted from free TaF5's F bonded to Ta (the mean of 5 such atoms, at 693.10 eV in r²SCAN, which lie from 692.56 to 693.46); its sort is unchecked against measurements", "r²SCAN": -3.88, "RPBE": -3.9, "PBEsol": -3.73}, {"member": "bare Ir(111)", "note": "1s of F in TaF5, bonded to Ta, and to Ir of the surface; counted from free TaF5's F bonded to Ta (the mean of 5 such atoms, at 693.10 eV in r²SCAN, which lie from 692.56 to 693.46); its sort is unchecked against measurements", "r²SCAN": -3.56, "RPBE": -3.59, "PBEsol": -3.42}], "agreement": {"margin": 0.1, "all methods": {"on_each_member's_sign": {"agree": 5, "disagree": 0}, "on_each_pair's_order": {"agree": 8, "disagree": 0, "too_close_to_tell": 2}}, "RPBE against r²SCAN": {"on_each_member's_sign": {"agree": 5, "disagree": 0}, "on_each_pair's_order": {"agree": 9, "disagree": 0, "too_close_to_tell": 1}, "mean_difference": -0.034, "mean_absolute_difference_as_percent_of_the_mean_size": 0.9, "mean_absolute_difference_in_changes_between_members_as_percent_of_their_mean_size": 6.0}, "PBEsol against r²SCAN": {"on_each_member's_sign": {"agree": 5, "disagree": 0}, "on_each_pair's_order": {"agree": 8, "disagree": 0, "too_close_to_tell": 2}, "mean_difference": 0.138, "mean_absolute_difference_as_percent_of_the_mean_size": 3.8, "mean_absolute_difference_in_changes_between_members_as_percent_of_their_mean_size": 18.5}}}, {"quantity": "shift from the substrate's own line, of a surface atom that the species has changed, in eV", "methods_and_checks": ["Plane-wave PAW DFT in VASP 6.6.1, as the difference of total energies with and without a core hole, corrected on a surface for the hole's periodic images. Each functional takes the same structure, which r²SCAN+rVV10 in our DFT code relaxed, mostly from a learned potential's proposal. Each element's binding energies are tied to one measured line, so the functionals' agreement on their size shows little, and it's their changes between members that test them. The runs have a frozen core, and on our test molecules r²SCAN's 2p shifts of Al, Si, P and S were on average 6 to 7% larger than all-electron PySCF's, by up to 0.6 eV, and some metals' were off by as large a share or more. A small shift whose initial- and final-state parts nearly cancel can be off by a larger one. A member with unlike atoms of an element gives the sort that its note names. Unless the quantity names an element, that atom can be of another element from one member to the next, as the one that binds comes first. Outside metals each face has its own zero, its vacuum level, so a change of binding energy between faces includes that of their potentials, and spectra wouldn't show it as it stands. Members can differ in their site and coverage, and their own records have the known errors."], "members": [{"member": "bare Cu(111)", "note": "2p3/2 of surface Cu bonded to 9 Cu, and to Ta of the species; its sort is unchecked against measurements", "r²SCAN": -0.02, "RPBE": -0.03, "PBEsol": -0.04}, {"member": "bare Mo(110)", "note": "3d5/2 of surface Mo bonded to 10 Mo, and to F of the species; its own record has a doubt; its sort is unchecked against measurements", "r²SCAN": -0.06, "RPBE": -0.08, "PBEsol": -0.07}, {"member": "bare Ru(0001)", "note": "3d5/2 of surface Ru bonded to 9 Ru, and to F of the species; its sort is unchecked against measurements", "r²SCAN": -0.19, "RPBE": -0.2, "PBEsol": -0.16}, {"member": "bare Rh(111)", "note": "3d5/2 of surface Rh bonded to 9 Rh, and to F of the species; its sort is unchecked against measurements", "r²SCAN": -0.24, "RPBE": -0.27, "PBEsol": -0.25}, {"member": "bare Ir(111)", "note": "4f7/2 of surface Ir bonded to 9 Ir, and to F of the species; its sort is unchecked against measurements", "r²SCAN": -0.19, "RPBE": -0.2, "PBEsol": -0.19}], "agreement": {"margin": 0.1, "all methods": {"on_each_member's_sign": {"agree": 3, "disagree": 0, "too_close_to_tell": 2}, "on_each_pair's_order": {"agree": 5, "disagree": 0, "too_close_to_tell": 5}}, "RPBE against r²SCAN": {"on_each_member's_sign": {"agree": 3, "disagree": 0, "too_close_to_tell": 2}, "on_each_pair's_order": {"agree": 6, "disagree": 0, "too_close_to_tell": 4}, "mean_difference": -0.016, "mean_absolute_difference_as_percent_of_the_mean_size": 11.4, "mean_absolute_difference_in_changes_between_members_as_percent_of_their_mean_size": 8.8}, "PBEsol against r²SCAN": {"on_each_member's_sign": {"agree": 3, "disagree": 0, "too_close_to_tell": 2}, "on_each_pair's_order": {"agree": 5, "disagree": 0, "too_close_to_tell": 5}, "mean_difference": -0.002, "mean_absolute_difference_as_percent_of_the_mean_size": 10.0, "mean_absolute_difference_in_changes_between_members_as_percent_of_their_mean_size": 19.3}}}]}